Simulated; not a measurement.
{"formula": "AgBO2", "space_group": "Cc", "property": "doping limits", "method": {"name": "r²SCAN supercells of the charged native defects, at one k-point, corrected for their size, and set against HSE06's band edges", "program": "VASP 6.6.1, with our DFT code for the band edges and the permittivity, and pydefect 0.10.1 for the correction", "known_error": "Where two crystals' limits differed by 0.75 eV or more, the one with the lower value had reached the higher measured carrier density in 26 of 26 p-type pairs, mostly against three oxides, and 36 of 47 n-type ones, and in wide gaps the limits can be too hopeful by 0.7 eV or more."}, "notes": ["The limits are from vacancies of Ag, B and O; interstitial Ag, B and O; the antisites O on Ag, O on B, Ag on O and B on O. Net charges are in brackets, with any spin. With its electrons paired, each is taken at its usual charges, or, if it has none, at growing charges of both signs, up to one that is too great for it, and beyond 4 only as far as its ions' full charges lead. Unpaired electrons are tried where one of those states has a level for them. A listed state needn't be the defect's stable one anywhere in the gap, and at a high charge may include carriers that the host traps beside it. The supercell has 72 atoms, and its images lie 10.4 Å apart. There, at one mean-value k-point, away from Γ, VASP relaxed 64 defect structures with PBEsol, and then, with r²SCAN, each defect's best at each charge that it held. A relaxation stops, often at its first step in the second functional, once it is predicted to gain under 4 meV more in the first or 8 meV in the second, and that gain is counted. One that runs out of steps may have up to 50 meV left. The size correction (after Kumagai and Oba) uses a static permittivity of 4.4 to 7.5 by axis.", "A limit is the Fermi level at which the first of these native defects costs nothing, and says nothing of whether a dopant dissolves or is shallow.", "The remaining notes are on the crystal's structure and ground state.", "r²SCAN puts Cu's and Ag's filled d levels too high, so such a compound's gap is typically 0.8 to 1.5 eV too narrow, and can close."], "caution": "Some of these results are doubtful; see the notes after them.", "structure": {"cell": {"a": 4.263, "b": 12.31, "c": 4.413, "beta": 99.51}, "sites": [["Ag", "4a", 0, 0.2405, 0], ["B", "4a", 0.1445, 0.0493, 0.6115], ["O", "4a", 0.0832, 0.0366, 0.2938], ["O", "4a", 0.2612, 0.1445, 0.7315]], "relaxed_in": "r²SCAN", "starting_structure": "a calculated one from the Open Quantum Materials Database"}, "values": {"host_band_gap_eV": 2.77, "p_type_limit_above_valence_band_eV": -0.33, "n_type_limit_below_conduction_band_eV": 1.34, "growth_for_these_limits": "the one that needs the least gas"}, "ground_state": {"method": "r²SCAN", "program": "our DFT code", "energy_above_hull_meV_per_atom": 63, "magnetic_order": "none"}, "notes_on_the_results": {"notes": ["Aligned by the mean electrostatic potential, HSE06's valence-band top lies 0.68 eV below r²SCAN's, and its conduction-band bottom 0.42 eV above r²SCAN's, whose gap is 1.68 eV with the supercell's settings. The chemical potentials are bounded by the crystal's competing phases, calculated in our DFT code with r²SCAN at 0 K, and by O₂ at 1000 K and 1 bar, with free energies from CODATA and the NIST-JANAF tables. Any lower form of its own formula is ignored. These energies put the crystal 63 meV per atom above its competing phases of other formulas, so it is taken as level with them, which narrows the chemical potentials' range or fixes them. No growth is in equilibrium with so unstable a crystal. Its own atoms' chemical potentials are on average 0.06 eV higher than those that are used, and one element's may be many times that, which could shift a limit either way.", "p-type limit: −0.33 eV, counted from the valence-band top into the gap, and so inside the band. Only with the Fermi level there would interstitial Ag (+) cost nothing. In a gap this wide, the error in that edge leaves it open whether p-type doping is hindered. This is with chemical potentials, counted from the elements at 0 K, of −0.06 eV for Ag, −5.99 eV for B and −0.35 eV for O, in equilibrium with solid Ag₃B₅O₉ from the Materials Project, solid Ag₃BO₃ from the Materials Project and solid Ag₃O from the Materials Project. By these energies the crystal can't form from O₂ at 1000 K and 1 bar (−1.10 eV for O), so the growth that needs the least of that gas is taken, whether or not it is the best. For p-type doping it is usually the worst.", "In that growth, with the Fermi level at the valence-band top, the formation energies, in the order in which the donors would pin it, are 0.33 eV for interstitial Ag (+), 3.33 eV for Ag on O (+), 5.45 eV for interstitial B (+) and 10.30 eV for B on O (+). Interstitial Ag (+) has 3 O at 2.21 to 2.60 Å.", "n-type limit: 1.34 eV, counted from the conduction-band bottom into the gap. With the Fermi level there, the Ag vacancy (−) costs nothing. This is in the same growth.", "In that growth, with the Fermi level at the conduction-band bottom, the formation energies, in the order in which the acceptors would pin it, are −1.34 eV for the Ag vacancy (−), −2.34 eV for interstitial O (2−), −1.63 eV for O on Ag (2−, spin 1/2), −0.37 eV for interstitial O (−, spin 1/2), 0.49 eV for O on Ag (−), 1.08 eV for O on B (−), 4.11 eV for Ag on O (−), 9.39 eV for B on O (2−, spin 1/2) and 9.85 eV for B on O (−). For the B vacancy (3−), O on Ag (3−), O on B (3−), O on B (5−), Ag on O (3−), Ag on O (2−) and B on O (3−) there is only a rough estimate from PBEsol, by which each would pin the Fermi level later. Around the Ag vacancy (−), its 2 nearest O (at first 2.11 Å away) move about 0.05 Å outwards.", "HSE06 often falls short in a gap this wide. DD-RSH-CAM, a hybrid whose exact exchange follows the crystal's screening in r²SCAN, puts the band edges 4.6 eV apart, by our DFT code and without spin–orbit coupling. In oxides that is often 0.5 eV or more too wide. With its edges in place of HSE06's, the same defects would give a p-type limit of 1.03 eV and an n-type limit of 1.77 eV. In our tests on four oxides and nitrides, published n-type limits lay within about 0.2 eV of DD-RSH-CAM's, and three p-type ones between the two hybrids'.", "The O vacancy (2+), the O vacancy (+), interstitial B (3+), interstitial B (2+), O on Ag (+), O on B (+), Ag on O (3+), Ag on O (2+), B on O (3+), B on O (2+) and the B vacancy (2−) are left out, since each doesn't hold that charge here, and takes electrons from the valence band or from distant atoms. Whether a defect holds a charge was tested only in PBEsol or r²SCAN, so a state that is left out might be held with the Fermi level between r²SCAN's band edge and HSE06's. The p-type limit lies beyond r²SCAN's own band edge, so such a state could pin the Fermi level sooner. A hole or an electron in a wide orbital that is made of a band's own states is taken to move with that band's edge from r²SCAN to HSE06. The formation energies above include that change, which is 0.68 eV for interstitial O (−, spin 1/2).", "The remaining notes are on the crystal's structure and ground state.", "Another structure of this formula, one from the Materials Project in space group Pbcn, lies 63 meV per atom below the crystal."]}, "run_times": {"this_property": ["Our DFT code, r²SCAN single point (8 atoms, 80 k-points): 17 s on 4 vCPUs (AMD EPYC 7R43).", "Our DFT code, HSE06 single point (8 atoms, 80 k-points): 35 s on 16 vCPUs (AMD EPYC).", "Our DFT code, r²SCAN single point with band energies (8 atoms, 240 k-points, bands at 4 k-points): 17 s on 4 vCPUs (AMD EPYC).", "Our DFT code, r²SCAN DFPT Γ-point phonons, permittivity and Born charges with their ground state (8 atoms, 135 k-points, further k-points of its own for the field's response): 34 s on 16 vCPUs (AMD EPYC).", "pydefect, finite-size charge corrections, 79 runs: 2 to 4 s each on 4 vCPUs, summing to 2.8 min.", "Our DFT code, r²SCAN DFPT permittivity and Born charges with their ground state (8 atoms, 135 k-points, further k-points of its own for the field's response): 23 s on 16 vCPUs (AMD EPYC).", "Our DFT code, RPA@r²SCAN dielectric matrix at one q-point with its ground state (8 atoms, 6 k-points, 1,025 empty bands, 150 eV screening cutoff): 16 s on 16 vCPUs (AMD EPYC).", "Our DFT code, DD-RSH-CAM single point (8 atoms, 80 k-points): 47 s on 16 vCPUs (Intel Xeon).", "Its runs, timed or not, include those on the perfect crystal, and any on an element, but not those behind its hull of competing phases."]}}